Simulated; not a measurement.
{"material": "amorphous Al₀.₈Sm₀.₂O₁.₅ on GaN", "family": "amorphous insulators on GaN and silicon carbide", "design": {"channel": "GaN", "host": "Al", "guest": "Sm", "share": 0.2, "nitrogen": 0}, "what": "one periodic stack of amorphous Al₀.₈Sm₀.₂O₁.₅ and GaN(0001), with two interfaces", "formula": "Al40Ga120Sm10H18N120O84", "method": "Quenched from the melt with the learned potential PET-MAD, and partly relaxed in r²SCAN (our DFT code) with the channel's inner planes held. The barriers use this stack's line-up, HSE06 edges for the channel, and dielectric-dependent PBE0 edges for the vibrating glass. The channel is two mirrored halves, whose backs are capped with hydrogen and face each other across a gap.", "check_against_measurements": {"summary": "Barriers for holes were compared with 18 photoemission values from three groups, mostly of simple oxides on GaN. A change of insulator within one group's values was 0.63 eV off, against 1.03 eV for predicting no change, but among the metal oxides alone it was hardly better than predicting no change. Barriers for electrons failed the same check (1.6 eV off, no better than no change), and oxynitrides, the interface's own dipole and the other properties are unchecked.", "properties": {"barrier for holes": {"bar": "missed, with an error in a change of 0.63 eV, where 0.5 was allowed and predicting no change gives 1.03", "least_change_taken_as_resolved": "0.65 eV"}}, "failed": {"barrier for electrons": "an error in a change of 1.63 eV, against a bar of 0.50 and 1.60 for predicting no change"}}, "known_limit": "Against 12 measured cases on GaN and SiC, ten of this method's conduction edges were within about 0.8 eV, as often high as low. MgO's was about 3 eV too low, and that of an oxide of Al and Ti 1.5 eV too high. So a change in the barrier for electrons between insulators was no better than predicting none. Where our DFT code holds a lanthanide's 4f shell in the core, it uses pslibrary's PAW files with an added f projector. That projector was set by agreement with VASP, so a repeat in VASP isn't wholly independent.", "caveats": ["The learned potential treated Sm as Y. DFT has Sm with its 4f shell in the core, so the edges leave out any 4f levels.", "By our own rule, a cell is partly crystallised if its cations' strongest Bragg peak is over half a perfect crystal's. Glassy ones have 0.15 to 0.4 of it, and some lie between.", "The hybrid's gaps of these glasses can miss those of real films by about 2 eV either way. Silica's is 9.9 eV against a measured 8.9 (Afanas'ev and Stesmans, 2000), and MgO's barriers on GaN are 2.3 eV for holes and 0.1 for electrons, against a measured 1.2 and 2.8 (Supardan and colleagues, 2019)."], "against_photoemission": "This very pair wasn't compared. In the check's Al₂O₃ on GaN, the insulator's conduction edge over the channel's valence edge is 0.13 eV above the median of 3 series of measurements (whose values span 0.8 eV), and the barrier for holes is within 0.1 eV of the median of 2 series of measurements (whose values span 0.8 eV). This design may miss by another amount.", "quench_ps": 13.8, "partly_crystallised": false, "strongest_bragg_peak_of_the_cations": 0.204, "barriers_ev": {"electrons": 1.911, "holes": 1.702}, "r2scan_gap_at_one_k_point_ev": 2.301, "largest_force_left_ev_angstrom": 0.083, "structure_from_learned_potential": {"lattice_angstrom": [[9.567, 5.524, 0.0], [-9.567, 5.524, 0.0], [0.0, 0.0, 46.219]], "sites_fractional": [["Ga", 0.002, 0.4972, 0.6061], ["Ga", 0.1699, 0.838, 0.6072], ["Ga", 0.9982, 0.9988, 0.6038], ["Ga", 0.1673, 0.3314, 0.6035], ["Ga", 0.3363, 0.6741, 0.6064], ["Ga", 0.3355, 0.1691, 0.6055], ["Ga", 0.4934, 0.5019, 0.6091], ["Ga", 0.6687, 0.84, 0.608], ["Ga", 0.4979, 0.0035, 0.6074], ["Ga", 0.6657, 0.3356, 0.6092], ["Ga", 0.8345, 0.663, 0.6075], ["Ga", 0.8366, 0.1712, 0.6058], ["N", 0.1665, 0.6703, 0.5938], ["N", 0.3328, 0.0021, 0.5923], ["N", 0.1671, 0.1631, 0.5917], ["N", 0.3325, 0.5037, 0.5927], ["N", 0.504, 0.8402, 0.5928], ["N", 0.5006, 0.3388, 0.594], ["N", 0.6661, 0.6677, 0.596], ["N", 0.8343, 0.002, 0.5921], ["N", 0.6666, 0.1699, 0.5943], ["N", 0.8332, 0.4979, 0.5934], ["N", 0.9997, 0.8318, 0.5931], ["N", 0.0022, 0.3335, 0.5909], ["Ga", 0.1666, 0.6671, 0.5511], ["Ga", 0.3333, 0.9999, 0.5505], ["Ga", 0.167, 0.166, 0.5498], ["Ga", 0.3341, 0.501, 0.5506], ["Ga", 0.501, 0.8347, 0.5509], ["Ga", 0.5009, 0.3348, 0.5514], ["Ga", 0.6664, 0.6668, 0.552], ["Ga", 0.8329, 0.0001, 0.5503], ["Ga", 0.6664, 0.1673, 0.5515], ["Ga", 0.8329, 0.4992, 0.5512], ["Ga", 0.0001, 0.8325, 0.5507], ["Ga", 0.9999, 0.3333, 0.5498], ["N", 0.0, 0.5, 0.537], ["N", 0.1667, 0.8333, 0.537], ["N", 0.0, 0.0, 0.537], ["N", 0.1667, 0.3333, 0.537], ["N", 0.3333, 0.6667, 0.537], ["N", 0.3333, 0.1667, 0.537], ["N", 0.5, 0.5, 0.537], ["N", 0.6667, 0.8333, 0.537], ["N", 0.5, 0.0, 0.537], ["N", 0.6667, 0.3333, 0.537], ["N", 0.8333, 0.6667, 0.537], ["N", 0.8333, 0.1667, 0.537], ["Ga", 0.0, 0.5, 0.4947], ["Ga", 0.1667, 0.8333, 0.4947], ["Ga", 0.0, 0.0, 0.4947], ["Ga", 0.1667, 0.3333, 0.4947], ["Ga", 0.3333, 0.6667, 0.4947], ["Ga", 0.3333, 0.1667, 0.4947], ["Ga", 0.5, 0.5, 0.4947], ["Ga", 0.6667, 0.8333, 0.4947], ["Ga", 0.5, 0.0, 0.4947], ["Ga", 0.6667, 0.3333, 0.4947], ["Ga", 0.8333, 0.6667, 0.4947], ["Ga", 0.8333, 0.1667, 0.4947], ["N", 0.1667, 0.6667, 0.4808], ["N", 0.3333, 1.0, 0.4808], ["N", 0.1667, 0.1667, 0.4808], ["N", 0.3333, 0.5, 0.4808], ["N", 0.5, 0.8333, 0.4808], ["N", 0.5, 0.3333, 0.4808], ["N", 0.6667, 0.6667, 0.4808], ["N", 0.8333, 1.0, 0.4808], ["N", 0.6667, 0.1667, 0.4808], ["N", 0.8333, 0.5, 0.4808], ["N", 0.0, 0.8333, 0.4808], ["N", 1.0, 0.3333, 0.4808], ["Ga", 0.1667, 0.6667, 0.4385], ["Ga", 0.3333, 1.0, 0.4385], ["Ga", 0.1667, 0.1667, 0.4385], ["Ga", 0.3333, 0.5, 0.4385], ["Ga", 0.5, 0.8333, 0.4385], ["Ga", 0.5, 0.3333, 0.4385], ["Ga", 0.6667, 0.6667, 0.4385], ["Ga", 0.8333, 1.0, 0.4385], ["Ga", 0.6667, 0.1667, 0.4385], ["Ga", 0.8333, 0.5, 0.4385], ["Ga", 0.0, 0.8333, 0.4385], ["Ga", 1.0, 0.3333, 0.4385], ["N", 0.0, 0.5, 0.4246], ["N", 0.1667, 0.8333, 0.4246], ["N", 0.0, 0.0, 0.4246], ["N", 0.1667, 0.3333, 0.4246], ["N", 0.3333, 0.6667, 0.4246], ["N", 0.3333, 0.1667, 0.4246], ["N", 0.5, 0.5, 0.4246], ["N", 0.6667, 0.8333, 0.4246], ["N", 0.5, 0.0, 0.4246], ["N", 0.6667, 0.3333, 0.4246], ["N", 0.8333, 0.6667, 0.4246], ["N", 0.8333, 0.1667, 0.4246], ["Ga", 0.0, 0.5, 0.3823], ["Ga", 0.1667, 0.8333, 0.3823], ["Ga", 0.0, 0.0, 0.3823], ["Ga", 0.1667, 0.3333, 0.3823], ["Ga", 0.3333, 0.6667, 0.3823], ["Ga", 0.3333, 0.1667, 0.3823], ["Ga", 0.5, 0.5, 0.3823], ["Ga", 0.6667, 0.8333, 0.3823], ["Ga", 0.5, 0.0, 0.3823], ["Ga", 0.6667, 0.3333, 0.3823], ["Ga", 0.8333, 0.6667, 0.3823], ["Ga", 0.8333, 0.1667, 0.3823], ["N", 0.1667, 0.6667, 0.3684], ["N", 0.3333, 1.0, 0.3684], ["N", 0.1667, 0.1667, 0.3684], ["N", 0.3333, 0.5, 0.3684], ["N", 0.5, 0.8333, 0.3684], ["N", 0.5, 0.3333, 0.3684], ["N", 0.6667, 0.6667, 0.3684], ["N", 0.8333, 1.0, 0.3684], ["N", 0.6667, 0.1667, 0.3684], ["N", 0.8333, 0.5, 0.3684], ["N", 0.0, 0.8333, 0.3684], ["N", 1.0, 0.3333, 0.3684], ["H", 0.3333, 1.0, 0.3464], ["H", 0.1667, 0.1667, 0.3464], ["H", 0.3333, 0.5, 0.3464], ["H", 0.5, 0.8333, 0.3464], ["H", 0.6667, 0.6667, 0.3464], ["H", 0.6667, 0.1667, 0.3464], ["H", 0.8333, 0.5, 0.3464], ["H", 0.0, 0.8333, 0.3464], ["H", 1.0, 0.3333, 0.3464], ["Ga", 0.0035, 0.4966, 0.0014], ["Ga", 0.1609, 0.8214, 0.0041], ["Ga", 0.0017, 0.9963, 0.9991], ["Ga", 0.1654, 0.327, 0.9979], ["Ga", 0.33, 0.657, 0.998], ["Ga", 0.3375, 0.1679, 0.0006], ["Ga", 0.5057, 0.496, 0.9999], ["Ga", 0.6656, 0.8385, 0.9988], ["Ga", 0.4926, 0.9946, 0.0007], ["Ga", 0.6734, 0.3289, 0.0021], ["Ga", 0.8377, 0.6659, 0.0001], ["Ga", 0.8332, 0.1625, 0.0005], ["N", 0.1696, 0.6579, 0.0155], ["N", 0.3283, 0.9965, 0.0144], ["N", 0.169, 0.1654, 0.0133], ["N", 0.3349, 0.4923, 0.0123], ["N", 0.4947, 0.8263, 0.013], ["N", 0.5055, 0.331, 0.0148], ["N", 0.6691, 0.6704, 0.012], ["N", 0.8338, 0.9969, 0.0137], ["N", 0.6648, 0.1578, 0.0145], ["N", 0.8374, 0.4994, 0.0143], ["N", 0.998, 0.8318, 0.0152], ["N", 0.0008, 0.3289, 0.0139], ["Ga", 0.1676, 0.6649, 0.057], ["Ga", 0.3331, 0.0003, 0.0565], ["Ga", 0.1669, 0.1669, 0.0557], ["Ga", 0.3331, 0.4987, 0.0552], ["Ga", 0.499, 0.8317, 0.0556], ["Ga", 0.5005, 0.3332, 0.0566], ["Ga", 0.6672, 0.6678, 0.0554], ["Ga", 0.8334, 0.9993, 0.0559], ["Ga", 0.6666, 0.1652, 0.0565], ["Ga", 0.8342, 0.5005, 0.0565], ["Ga", 0.9992, 0.8338, 0.0568], ["Ga", 0.0005, 0.3326, 0.0561], ["N", 0.0, 0.5, 0.07], ["N", 0.1667, 0.8333, 0.07], ["N", 0.0, 0.0, 0.07], ["N", 0.1667, 0.3333, 0.07], ["N", 0.3333, 0.6667, 0.07], ["N", 0.3333, 0.1667, 0.07], ["N", 0.5, 0.5, 0.07], ["N", 0.6667, 0.8333, 0.07], ["N", 0.5, 0.0, 0.07], ["N", 0.6667, 0.3333, 0.07], ["N", 0.8333, 0.6667, 0.07], ["N", 0.8333, 0.1667, 0.07], ["Ga", 0.0, 0.5, 0.1124], ["Ga", 0.1667, 0.8333, 0.1124], ["Ga", 0.0, 0.0, 0.1124], ["Ga", 0.1667, 0.3333, 0.1124], ["Ga", 0.3333, 0.6667, 0.1124], ["Ga", 0.3333, 0.1667, 0.1124], ["Ga", 0.5, 0.5, 0.1124], ["Ga", 0.6667, 0.8333, 0.1124], ["Ga", 0.5, 0.0, 0.1124], ["Ga", 0.6667, 0.3333, 0.1124], ["Ga", 0.8333, 0.6667, 0.1124], ["Ga", 0.8333, 0.1667, 0.1124], ["N", 0.1667, 0.6667, 0.1262], ["N", 0.3333, 1.0, 0.1262], ["N", 0.1667, 0.1667, 0.1262], ["N", 0.3333, 0.5, 0.1262], ["N", 0.5, 0.8333, 0.1262], ["N", 0.5, 0.3333, 0.1262], ["N", 0.6667, 0.6667, 0.1262], ["N", 0.8333, 1.0, 0.1262], ["N", 0.6667, 0.1667, 0.1262], ["N", 0.8333, 0.5, 0.1262], ["N", 0.0, 0.8333, 0.1262], ["N", 1.0, 0.3333, 0.1262], ["Ga", 0.1667, 0.6667, 0.1686], ["Ga", 0.3333, 1.0, 0.1686], ["Ga", 0.1667, 0.1667, 0.1686], ["Ga", 0.3333, 0.5, 0.1686], ["Ga", 0.5, 0.8333, 0.1686], ["Ga", 0.5, 0.3333, 0.1686], ["Ga", 0.6667, 0.6667, 0.1686], ["Ga", 0.8333, 1.0, 0.1686], ["Ga", 0.6667, 0.1667, 0.1686], ["Ga", 0.8333, 0.5, 0.1686], ["Ga", 0.0, 0.8333, 0.1686], ["Ga", 1.0, 0.3333, 0.1686], ["N", 0.0, 0.5, 0.1824], ["N", 0.1667, 0.8333, 0.1824], ["N", 0.0, 0.0, 0.1824], ["N", 0.1667, 0.3333, 0.1824], ["N", 0.3333, 0.6667, 0.1824], ["N", 0.3333, 0.1667, 0.1824], ["N", 0.5, 0.5, 0.1824], ["N", 0.6667, 0.8333, 0.1824], ["N", 0.5, 0.0, 0.1824], ["N", 0.6667, 0.3333, 0.1824], ["N", 0.8333, 0.6667, 0.1824], ["N", 0.8333, 0.1667, 0.1824], ["Ga", 0.0, 0.5, 0.2248], ["Ga", 0.1667, 0.8333, 0.2248], ["Ga", 0.0, 0.0, 0.2248], ["Ga", 0.1667, 0.3333, 0.2248], ["Ga", 0.3333, 0.6667, 0.2248], ["Ga", 0.3333, 0.1667, 0.2248], ["Ga", 0.5, 0.5, 0.2248], ["Ga", 0.6667, 0.8333, 0.2248], ["Ga", 0.5, 0.0, 0.2248], ["Ga", 0.6667, 0.3333, 0.2248], ["Ga", 0.8333, 0.6667, 0.2248], ["Ga", 0.8333, 0.1667, 0.2248], ["N", 0.1667, 0.6667, 0.2386], ["N", 0.3333, 1.0, 0.2386], ["N", 0.1667, 0.1667, 0.2386], ["N", 0.3333, 0.5, 0.2386], ["N", 0.5, 0.8333, 0.2386], ["N", 0.5, 0.3333, 0.2386], ["N", 0.6667, 0.6667, 0.2386], ["N", 0.8333, 1.0, 0.2386], ["N", 0.6667, 0.1667, 0.2386], ["N", 0.8333, 0.5, 0.2386], ["N", 0.0, 0.8333, 0.2386], ["N", 1.0, 0.3333, 0.2386], ["H", 0.3333, 1.0, 0.2607], ["H", 0.1667, 0.1667, 0.2607], ["H", 0.3333, 0.5, 0.2607], ["H", 0.5, 0.8333, 0.2607], ["H", 0.6667, 0.6667, 0.2607], ["H", 0.6667, 0.1667, 0.2607], ["H", 0.8333, 0.5, 0.2607], ["H", 0.0, 0.8333, 0.2607], ["H", 1.0, 0.3333, 0.2607], ["Sm", 0.5263, 0.8848, 0.6765], ["O", 0.6704, 0.136, 0.9197], ["Al", 0.4143, 0.8899, 0.885], ["O", 0.5817, 0.4839, 0.7581], ["Sm", 0.389, 0.9534, 0.8175], ["Al", 0.0989, 0.9989, 0.7209], ["O", 0.6941, 0.8886, 0.6467], ["O", 0.8686, 0.1772, 0.6449], ["O", 0.156, 0.8721, 0.8198], ["O", 0.0542, 0.6063, 0.7047], ["O", 0.4173, 0.7728, 0.8057], ["O", 0.5591, 0.3238, 0.9114], ["O", 0.6919, 0.488, 0.7018], ["Al", 0.3497, 0.5612, 0.6671], ["O", 0.3986, 0.9285, 0.7667], ["O", 0.6691, 0.7149, 0.7298], ["Al", 0.1687, 0.0137, 0.8415], ["O", 0.4685, 0.6794, 0.6923], ["O", 0.9416, 0.5766, 0.8014], ["Al", 0.5802, 0.3302, 0.7677], ["O", 0.8293, 0.1215, 0.8612], ["Al", 0.5337, 0.3285, 0.9483], ["O", 0.5255, 0.9605, 0.8561], ["Al", 0.527, 0.7427, 0.8277], ["O", 0.3092, 0.414, 0.7702], ["Al", 0.9855, 0.0897, 0.766], ["O", 0.4632, 0.005, 0.6465], ["O", 0.8798, 0.6702, 0.6467], ["Sm", 0.692, 0.6896, 0.9372], ["O", 0.1009, 0.3282, 0.8626], ["O", 0.0035, 0.492, 0.9602], ["O", 0.8359, 0.1619, 0.9601], ["Sm", 0.7603, 0.4838, 0.8784], ["O", 0.4444, 0.6427, 0.8582], ["O", 0.8728, 0.7742, 0.8272], ["O", 0.258, 0.7797, 0.8673], ["O", 0.2163, 0.5511, 0.9072], ["O", 0.1633, 0.4657, 0.8138], ["O", 0.3954, 0.4206, 0.7138], ["O", 0.1047, 0.3199, 0.7321], ["O", 0.171, 0.1348, 0.7491], ["O", 0.9925, 0.8273, 0.6979], ["O", 0.3644, 0.697, 0.645], ["Al", 0.4412, 0.305, 0.8372], ["Al", 0.9826, 0.6367, 0.943], ["O", 0.0068, 0.0127, 0.9599], ["O", 0.9657, 0.3224, 0.917], ["Al", 0.9901, 0.7127, 0.8237], ["O", 0.8522, 0.132, 0.7505], ["O", 0.9933, 0.9852, 0.6471], ["Al", 0.5956, 0.9715, 0.9402], ["O", 0.3706, 0.1826, 0.9604], ["Sm", 0.5007, 0.364, 0.6774], ["Al", 0.1221, 0.454, 0.9388], ["Al", 0.0292, 0.3294, 0.6634], ["O", 0.9797, 0.6286, 0.8586], ["Al", 0.0391, 0.734, 0.7228], ["Sm", 0.8828, 0.9354, 0.8639], ["O", 0.1353, 0.7833, 0.966], ["Al", 0.8461, 0.0275, 0.664], ["O", 0.0531, 0.4873, 0.756], ["Al", 0.2587, 0.3125, 0.7384], ["O", 0.8509, 0.4832, 0.9195], ["O", 0.7286, 0.6869, 0.8887], ["O", 0.6638, 0.2502, 0.866], ["O", 0.9232, 0.3265, 0.6978], ["Al", 0.1397, 0.4112, 0.7772], ["Al", 0.3785, 0.6518, 0.9244], ["Sm", 0.2593, 0.9645, 0.9405], ["Al", 0.3241, 0.0129, 0.6666], ["O", 0.4507, 0.4898, 0.6493], ["O", 0.8429, 0.9101, 0.7759], ["Al", 0.562, 0.1788, 0.898], ["O", 0.5216, 0.3414, 0.8025], ["O", 0.5507, 0.4872, 0.9614], ["Al", 0.9101, 0.506, 0.7682], ["Al", 0.0026, 0.8319, 0.6605], ["O", 0.1692, 0.8966, 0.7374], ["Al", 0.1525, 0.1523, 0.6623], ["O", 0.6263, 0.1101, 0.8104], ["O", 0.3528, 0.122, 0.8414], ["O", 0.7477, 0.3508, 0.7641], ["O", 0.4752, 0.833, 0.9144], ["O", 0.9589, 0.0853, 0.9061], ["Sm", 0.8567, 0.4806, 0.6749], ["Al", 0.3564, 0.0015, 0.7369], ["Sm", 0.6594, 0.1146, 0.7654], ["O", 0.0817, 0.9179, 0.8725], ["Al", 0.4369, 0.7898, 0.7672], ["O", 0.9409, 0.9978, 0.7283], ["O", 0.2175, 0.0884, 0.6914], ["Al", 0.1001, 0.7725, 0.8794], ["O", 0.7541, 0.0091, 0.6982], ["O", 0.0712, 0.0955, 0.8362], ["O", 0.2984, 0.6066, 0.9589], ["O", 0.487, 0.5876, 0.914], ["O", 0.1713, 0.8742, 0.6481], ["O", 0.5764, 0.6444, 0.8028], ["Al", 0.7563, 0.9012, 0.7386], ["Al", 0.4746, 0.6072, 0.7253], ["Al", 0.6818, 0.1172, 0.8467], ["O", 0.6588, 0.3553, 0.6488], ["O", 0.1849, 0.4667, 0.6839], ["O", 0.8905, 0.6329, 0.7453], ["O", 0.3965, 0.0247, 0.9012], ["O", 0.653, 0.8557, 0.9571], ["O", 0.1579, 0.2972, 0.6426], ["Al", 0.5429, 0.5836, 0.8786], ["O", 0.0504, 0.2304, 0.7909], ["Al", 0.7183, 0.5858, 0.7334], ["O", 0.0156, 0.1614, 0.6832], ["Al", 0.9627, 0.2246, 0.886], ["Sm", 0.2054, 0.5539, 0.8567], ["Al", 0.0859, 0.467, 0.7164], ["Al", 0.1359, 0.2806, 0.8267], ["Al", 0.9251, 0.1729, 0.715], ["O", 0.7025, 0.8701, 0.8318], ["O", 0.4839, 0.1755, 0.7475], ["O", 0.8538, 0.6682, 0.96], ["O", 0.327, 0.3616, 0.8247], ["Al", 0.9807, 0.1416, 0.9432], ["O", 0.9968, 0.457, 0.6445], ["O", 0.6802, 0.3153, 0.9623], ["Al", 0.7598, 0.7947, 0.8047], ["O", 0.1272, 0.3108, 0.9573], ["O", 0.6048, 0.8973, 0.7523], ["O", 0.4645, 0.9751, 0.9613], ["Al", 0.8134, 0.3083, 0.9378], ["O", 0.0884, 0.7586, 0.916], ["O", 0.3239, 0.1669, 0.6465], ["O", 0.3645, 0.6426, 0.7464], ["O", 0.3942, 0.9797, 0.6999], ["Al", 0.4567, 0.4631, 0.7929], ["O", 0.5489, 0.4444, 0.8609]]}, "structure_after_r2scan": {"lattice_angstrom": [[9.567, 5.524, 0.0], [-9.567, 5.524, 0.0], [0.0, 0.0, 46.219]], "sites_fractional": [["Ga", 0.0025, 0.4968, 0.6061], ["Ga", 0.169, 0.8374, 0.6069], ["Ga", 0.9975, 0.9987, 0.6036], ["Ga", 0.1666, 0.3314, 0.6036], ["Ga", 0.3355, 0.6733, 0.6065], ["Ga", 0.3341, 0.168, 0.6051], ["Ga", 0.4926, 0.5011, 0.6092], ["Ga", 0.6683, 0.8401, 0.608], ["Ga", 0.4968, 0.003, 0.6074], ["Ga", 0.6653, 0.3351, 0.609], ["Ga", 0.8335, 0.6631, 0.6071], ["Ga", 0.8365, 0.1713, 0.6057], ["N", 0.1664, 0.6703, 0.5937], ["N", 0.332, 0.0014, 0.592], ["N", 0.1662, 0.1631, 0.5915], ["N", 0.3319, 0.5032, 0.5926], ["N", 0.5033, 0.8398, 0.593], ["N", 0.4998, 0.3381, 0.5939], ["N", 0.6652, 0.6676, 0.5957], ["N", 0.8341, 0.0021, 0.592], ["N", 0.6662, 0.1692, 0.5942], ["N", 0.8335, 0.498, 0.5933], ["N", 0.9994, 0.8321, 0.5928], ["N", 0.0019, 0.3332, 0.5908], ["Ga", 0.1667, 0.6671, 0.5511], ["Ga", 0.3333, 0.9999, 0.5504], ["Ga", 0.1668, 0.1661, 0.5498], ["Ga", 0.3339, 0.501, 0.5507], ["Ga", 0.5009, 0.8348, 0.5511], ["Ga", 0.5008, 0.3348, 0.5514], ["Ga", 0.6661, 0.6667, 0.5521], ["Ga", 0.8328, 0.0002, 0.5503], ["Ga", 0.6662, 0.1672, 0.5515], ["Ga", 0.833, 0.4992, 0.5512], ["Ga", 0.0001, 0.8326, 0.5506], ["Ga", 1.0, 0.3333, 0.5497], ["N", 0.0, 0.5, 0.537], ["N", 0.1667, 0.8333, 0.537], ["N", 0.0, 0.0, 0.537], ["N", 0.1667, 0.3333, 0.537], ["N", 0.3333, 0.6667, 0.537], ["N", 0.3333, 0.1667, 0.537], ["N", 0.5, 0.5, 0.537], ["N", 0.6667, 0.8333, 0.537], ["N", 0.5, 0.0, 0.537], ["N", 0.6667, 0.3333, 0.537], ["N", 0.8333, 0.6667, 0.537], ["N", 0.8333, 0.1667, 0.537], ["Ga", 0.0, 0.5, 0.4947], ["Ga", 0.1667, 0.8333, 0.4947], ["Ga", 0.0, 0.0, 0.4947], ["Ga", 0.1667, 0.3333, 0.4947], ["Ga", 0.3333, 0.6667, 0.4947], ["Ga", 0.3333, 0.1667, 0.4947], ["Ga", 0.5, 0.5, 0.4947], ["Ga", 0.6667, 0.8333, 0.4947], ["Ga", 0.5, 0.0, 0.4947], ["Ga", 0.6667, 0.3333, 0.4947], ["Ga", 0.8333, 0.6667, 0.4947], ["Ga", 0.8333, 0.1667, 0.4947], ["N", 0.1667, 0.6667, 0.4808], ["N", 0.3333, 1.0, 0.4808], ["N", 0.1667, 0.1667, 0.4808], ["N", 0.3333, 0.5, 0.4808], ["N", 0.5, 0.8333, 0.4808], ["N", 0.5, 0.3333, 0.4808], ["N", 0.6667, 0.6667, 0.4808], ["N", 0.8333, 1.0, 0.4808], ["N", 0.6667, 0.1667, 0.4808], ["N", 0.8333, 0.5, 0.4808], ["N", 0.0, 0.8333, 0.4808], ["N", 1.0, 0.3333, 0.4808], ["Ga", 0.1667, 0.6667, 0.4385], ["Ga", 0.3333, 1.0, 0.4385], ["Ga", 0.1667, 0.1667, 0.4385], ["Ga", 0.3333, 0.5, 0.4385], ["Ga", 0.5, 0.8333, 0.4385], ["Ga", 0.5, 0.3333, 0.4385], ["Ga", 0.6667, 0.6667, 0.4385], ["Ga", 0.8333, 1.0, 0.4385], ["Ga", 0.6667, 0.1667, 0.4385], ["Ga", 0.8333, 0.5, 0.4385], ["Ga", 0.0, 0.8333, 0.4385], ["Ga", 1.0, 0.3333, 0.4385], ["N", 0.0, 0.5, 0.4246], ["N", 0.1667, 0.8333, 0.4246], ["N", 0.0, 0.0, 0.4246], ["N", 0.1667, 0.3333, 0.4246], ["N", 0.3333, 0.6667, 0.4246], ["N", 0.3333, 0.1667, 0.4246], ["N", 0.5, 0.5, 0.4246], ["N", 0.6667, 0.8333, 0.4246], ["N", 0.5, 0.0, 0.4246], ["N", 0.6667, 0.3333, 0.4246], ["N", 0.8333, 0.6667, 0.4246], ["N", 0.8333, 0.1667, 0.4246], ["Ga", 0.0, 0.5, 0.3823], ["Ga", 0.1667, 0.8333, 0.3823], ["Ga", 0.0, 0.0, 0.3823], ["Ga", 0.1667, 0.3333, 0.3823], ["Ga", 0.3333, 0.6667, 0.3823], ["Ga", 0.3333, 0.1667, 0.3823], ["Ga", 0.5, 0.5, 0.3823], ["Ga", 0.6667, 0.8333, 0.3823], ["Ga", 0.5, 0.0, 0.3823], ["Ga", 0.6667, 0.3333, 0.3823], ["Ga", 0.8333, 0.6667, 0.3823], ["Ga", 0.8333, 0.1667, 0.3823], ["N", 0.1667, 0.6667, 0.3684], ["N", 0.3333, 1.0, 0.3684], ["N", 0.1667, 0.1667, 0.3684], ["N", 0.3333, 0.5, 0.3684], ["N", 0.5, 0.8333, 0.3684], ["N", 0.5, 0.3333, 0.3684], ["N", 0.6667, 0.6667, 0.3684], ["N", 0.8333, 1.0, 0.3684], ["N", 0.6667, 0.1667, 0.3684], ["N", 0.8333, 0.5, 0.3684], ["N", 0.0, 0.8333, 0.3684], ["N", 1.0, 0.3333, 0.3684], ["H", 0.3333, 1.0, 0.3464], ["H", 0.1667, 0.1667, 0.3464], ["H", 0.3333, 0.5, 0.3464], ["H", 0.5, 0.8333, 0.3464], ["H", 0.6667, 0.6667, 0.3464], ["H", 0.6667, 0.1667, 0.3464], ["H", 0.8333, 0.5, 0.3464], ["H", 0.0, 0.8333, 0.3464], ["H", 1.0, 0.3333, 0.3464], ["Ga", 0.0032, 0.5001, 0.002], ["Ga", 0.1655, 0.8296, 0.0005], ["Ga", 0.0012, 0.9999, 0.9993], ["Ga", 0.1659, 0.3302, 0.9987], ["Ga", 0.3309, 0.661, 0.9983], ["Ga", 0.335, 0.1658, 0.0001], ["Ga", 0.5028, 0.496, 0.0008], ["Ga", 0.6644, 0.841, 0.9993], ["Ga", 0.4947, 0.9976, 0.0016], ["Ga", 0.6711, 0.3296, 0.0025], ["Ga", 0.8366, 0.6668, 0.0012], ["Ga", 0.8317, 0.1656, 0.0014], ["N", 0.1698, 0.6653, 0.0144], ["N", 0.3285, 0.9982, 0.0146], ["N", 0.1682, 0.1672, 0.0134], ["N", 0.3339, 0.4952, 0.0129], ["N", 0.495, 0.8272, 0.0139], ["N", 0.5029, 0.3304, 0.0149], ["N", 0.668, 0.6716, 0.0124], ["N", 0.8342, 0.9996, 0.0137], ["N", 0.6661, 0.1617, 0.0155], ["N", 0.8361, 0.4999, 0.0148], ["N", 0.0001, 0.8349, 0.0145], ["N", 0.0011, 0.3322, 0.0142], ["Ga", 0.168, 0.6672, 0.0563], ["Ga", 0.3324, 1.0, 0.0563], ["Ga", 0.167, 0.1671, 0.0557], ["Ga", 0.3329, 0.4993, 0.0555], ["Ga", 0.499, 0.8318, 0.0559], ["Ga", 0.4998, 0.3325, 0.0566], ["Ga", 0.6669, 0.6681, 0.0555], ["Ga", 0.8335, 0.9996, 0.056], ["Ga", 0.6666, 0.1657, 0.0569], ["Ga", 0.8338, 0.5002, 0.0567], ["Ga", 0.0004, 0.8343, 0.0562], ["Ga", 0.0005, 0.3331, 0.0563], ["N", 0.0, 0.5, 0.07], ["N", 0.1667, 0.8333, 0.07], ["N", 0.0, 0.0, 0.07], ["N", 0.1667, 0.3333, 0.07], ["N", 0.3333, 0.6667, 0.07], ["N", 0.3333, 0.1667, 0.07], ["N", 0.5, 0.5, 0.07], ["N", 0.6667, 0.8333, 0.07], ["N", 0.5, 0.0, 0.07], ["N", 0.6667, 0.3333, 0.07], ["N", 0.8333, 0.6667, 0.07], ["N", 0.8333, 0.1667, 0.07], ["Ga", 0.0, 0.5, 0.1124], ["Ga", 0.1667, 0.8333, 0.1124], ["Ga", 0.0, 0.0, 0.1124], ["Ga", 0.1667, 0.3333, 0.1124], ["Ga", 0.3333, 0.6667, 0.1124], ["Ga", 0.3333, 0.1667, 0.1124], ["Ga", 0.5, 0.5, 0.1124], ["Ga", 0.6667, 0.8333, 0.1124], ["Ga", 0.5, 0.0, 0.1124], ["Ga", 0.6667, 0.3333, 0.1124], ["Ga", 0.8333, 0.6667, 0.1124], ["Ga", 0.8333, 0.1667, 0.1124], ["N", 0.1667, 0.6667, 0.1262], ["N", 0.3333, 1.0, 0.1262], ["N", 0.1667, 0.1667, 0.1262], ["N", 0.3333, 0.5, 0.1262], ["N", 0.5, 0.8333, 0.1262], ["N", 0.5, 0.3333, 0.1262], ["N", 0.6667, 0.6667, 0.1262], ["N", 0.8333, 1.0, 0.1262], ["N", 0.6667, 0.1667, 0.1262], ["N", 0.8333, 0.5, 0.1262], ["N", 0.0, 0.8333, 0.1262], ["N", 1.0, 0.3333, 0.1262], ["Ga", 0.1667, 0.6667, 0.1686], ["Ga", 0.3333, 1.0, 0.1686], ["Ga", 0.1667, 0.1667, 0.1686], ["Ga", 0.3333, 0.5, 0.1686], ["Ga", 0.5, 0.8333, 0.1686], ["Ga", 0.5, 0.3333, 0.1686], ["Ga", 0.6667, 0.6667, 0.1686], ["Ga", 0.8333, 1.0, 0.1686], ["Ga", 0.6667, 0.1667, 0.1686], ["Ga", 0.8333, 0.5, 0.1686], ["Ga", 0.0, 0.8333, 0.1686], ["Ga", 1.0, 0.3333, 0.1686], ["N", 0.0, 0.5, 0.1824], ["N", 0.1667, 0.8333, 0.1824], ["N", 0.0, 0.0, 0.1824], ["N", 0.1667, 0.3333, 0.1824], ["N", 0.3333, 0.6667, 0.1824], ["N", 0.3333, 0.1667, 0.1824], ["N", 0.5, 0.5, 0.1824], ["N", 0.6667, 0.8333, 0.1824], ["N", 0.5, 0.0, 0.1824], ["N", 0.6667, 0.3333, 0.1824], ["N", 0.8333, 0.6667, 0.1824], ["N", 0.8333, 0.1667, 0.1824], ["Ga", 0.0, 0.5, 0.2248], ["Ga", 0.1667, 0.8333, 0.2248], ["Ga", 0.0, 0.0, 0.2248], ["Ga", 0.1667, 0.3333, 0.2248], ["Ga", 0.3333, 0.6667, 0.2248], ["Ga", 0.3333, 0.1667, 0.2248], ["Ga", 0.5, 0.5, 0.2248], ["Ga", 0.6667, 0.8333, 0.2248], ["Ga", 0.5, 0.0, 0.2248], ["Ga", 0.6667, 0.3333, 0.2248], ["Ga", 0.8333, 0.6667, 0.2248], ["Ga", 0.8333, 0.1667, 0.2248], ["N", 0.1667, 0.6667, 0.2386], ["N", 0.3333, 1.0, 0.2386], ["N", 0.1667, 0.1667, 0.2386], ["N", 0.3333, 0.5, 0.2386], ["N", 0.5, 0.8333, 0.2386], ["N", 0.5, 0.3333, 0.2386], ["N", 0.6667, 0.6667, 0.2386], ["N", 0.8333, 1.0, 0.2386], ["N", 0.6667, 0.1667, 0.2386], ["N", 0.8333, 0.5, 0.2386], ["N", 0.0, 0.8333, 0.2386], ["N", 1.0, 0.3333, 0.2386], ["H", 0.3333, 1.0, 0.2607], ["H", 0.1667, 0.1667, 0.2607], ["H", 0.3333, 0.5, 0.2607], ["H", 0.5, 0.8333, 0.2607], ["H", 0.6667, 0.6667, 0.2607], ["H", 0.6667, 0.1667, 0.2607], ["H", 0.8333, 0.5, 0.2607], ["H", 0.0, 0.8333, 0.2607], ["H", 1.0, 0.3333, 0.2607], ["Sm", 0.526, 0.8872, 0.6782], ["O", 0.6643, 0.1375, 0.9193], ["Al", 0.4076, 0.9017, 0.888], ["O", 0.5792, 0.4853, 0.7591], ["Sm", 0.3823, 0.9566, 0.8192], ["Al", 0.0959, 0.9964, 0.7204], ["O", 0.6954, 0.8906, 0.6466], ["O", 0.8704, 0.1798, 0.6446], ["O", 0.1448, 0.8816, 0.822], ["O", 0.0652, 0.6112, 0.7054], ["O", 0.404, 0.7661, 0.8059], ["O", 0.5526, 0.3305, 0.9124], ["O", 0.6869, 0.4828, 0.7031], ["Al", 0.3499, 0.5592, 0.667], ["O", 0.399, 0.9293, 0.7661], ["O", 0.6671, 0.7121, 0.7301], ["Al", 0.1651, 0.0239, 0.8441], ["O", 0.4706, 0.6742, 0.6921], ["O", 0.9518, 0.5904, 0.7998], ["Al", 0.5771, 0.332, 0.769], ["O", 0.822, 0.1249, 0.8634], ["Al", 0.5215, 0.3233, 0.9492], ["O", 0.5195, 0.9685, 0.8587], ["Al", 0.5182, 0.7397, 0.8272], ["O", 0.3053, 0.4131, 0.7703], ["Al", 0.9864, 0.0837, 0.766], ["O", 0.4591, 0.0049, 0.6463], ["O", 0.8759, 0.6723, 0.6462], ["Sm", 0.6811, 0.6852, 0.9382], ["O", 0.0961, 0.332, 0.8632], ["O", 0.0073, 0.5032, 0.9612], ["O", 0.8306, 0.1653, 0.961], ["Sm", 0.7588, 0.4917, 0.8788], ["O", 0.4369, 0.6454, 0.8581], ["O", 0.859, 0.7658, 0.8289], ["O", 0.2543, 0.7924, 0.8693], ["O", 0.2053, 0.5598, 0.9082], ["O", 0.1471, 0.4553, 0.8128], ["O", 0.3925, 0.4191, 0.7148], ["O", 0.1029, 0.3182, 0.733], ["O", 0.168, 0.1314, 0.7488], ["O", 0.9939, 0.8244, 0.6974], ["O", 0.3612, 0.6936, 0.6451], ["Al", 0.4357, 0.3097, 0.8382], ["Al", 0.9706, 0.631, 0.9431], ["O", 0.0125, 0.0263, 0.9595], ["O", 0.9642, 0.3164, 0.9192], ["Al", 0.9855, 0.7183, 0.8232], ["O", 0.8527, 0.1255, 0.7507], ["O", 0.9923, 0.9852, 0.6467], ["Al", 0.5942, 0.9746, 0.9409], ["O", 0.3552, 0.1802, 0.9599], ["Sm", 0.4925, 0.3517, 0.6784], ["Al", 0.1207, 0.4607, 0.94], ["Al", 0.0311, 0.3301, 0.6636], ["O", 0.9845, 0.6331, 0.8571], ["Al", 0.0415, 0.7343, 0.7229], ["Sm", 0.8671, 0.9331, 0.8656], ["O", 0.1331, 0.8052, 0.9618], ["Al", 0.8448, 0.03, 0.6639], ["O", 0.0475, 0.4821, 0.7558], ["Al", 0.2567, 0.3102, 0.7388], ["O", 0.8436, 0.4702, 0.9205], ["O", 0.7165, 0.6928, 0.8885], ["O", 0.6546, 0.2549, 0.867], ["O", 0.926, 0.3278, 0.6982], ["Al", 0.1306, 0.401, 0.7763], ["Al", 0.3709, 0.6571, 0.9244], ["Sm", 0.1805, 0.9831, 0.9327], ["Al", 0.3194, 0.0107, 0.6661], ["O", 0.4484, 0.4865, 0.649], ["O", 0.845, 0.9045, 0.777], ["Al", 0.5515, 0.1834, 0.8993], ["O", 0.5155, 0.3414, 0.8034], ["O", 0.5379, 0.4818, 0.9622], ["Al", 0.9102, 0.5083, 0.768], ["Al", 0.0001, 0.8318, 0.6601], ["O", 0.1678, 0.8971, 0.7376], ["Al", 0.1493, 0.1506, 0.662], ["O", 0.6241, 0.115, 0.8123], ["O", 0.3472, 0.1293, 0.8435], ["O", 0.7457, 0.3561, 0.7654], ["O", 0.4735, 0.838, 0.915], ["O", 0.9639, 0.0898, 0.907], ["Sm", 0.8583, 0.4838, 0.6753], ["Al", 0.3543, 0.0054, 0.7373], ["Sm", 0.6584, 0.1146, 0.7664], ["O", 0.0909, 0.9346, 0.8768], ["Al", 0.4307, 0.7865, 0.7674], ["O", 0.9357, 0.9879, 0.7283], ["O", 0.2139, 0.0888, 0.6911], ["Al", 0.0924, 0.7758, 0.8792], ["O", 0.7547, 0.0184, 0.6976], ["O", 0.0631, 0.0991, 0.8384], ["O", 0.2978, 0.6104, 0.9594], ["O", 0.4706, 0.5829, 0.9139], ["O", 0.1677, 0.8709, 0.6478], ["O", 0.5697, 0.643, 0.8029], ["Al", 0.7561, 0.8936, 0.7413], ["Al", 0.4718, 0.6052, 0.7256], ["Al", 0.6752, 0.1225, 0.8489], ["O", 0.6588, 0.3537, 0.6483], ["O", 0.1866, 0.4643, 0.6844], ["O", 0.8899, 0.6323, 0.7445], ["O", 0.3845, 0.0336, 0.9034], ["O", 0.6558, 0.8605, 0.9577], ["O", 0.157, 0.2963, 0.6426], ["Al", 0.5309, 0.5847, 0.8789], ["O", 0.0486, 0.2221, 0.7909], ["Al", 0.7152, 0.583, 0.7341], ["O", 0.0143, 0.1603, 0.6834], ["Al", 0.9623, 0.2275, 0.8868], ["Sm", 0.1927, 0.5611, 0.8555], ["Al", 0.0897, 0.4681, 0.7168], ["Al", 0.1297, 0.2823, 0.827], ["Al", 0.9217, 0.1709, 0.715], ["O", 0.6922, 0.8715, 0.8307], ["O", 0.4788, 0.1786, 0.7485], ["O", 0.8459, 0.6604, 0.9615], ["O", 0.3209, 0.3638, 0.8249], ["Al", 0.9779, 0.1568, 0.9434], ["O", 0.0039, 0.4593, 0.6443], ["O", 0.6708, 0.3128, 0.9628], ["Al", 0.752, 0.7913, 0.8055], ["O", 0.1264, 0.3177, 0.9585], ["O", 0.6039, 0.8887, 0.7546], ["O", 0.4789, 0.9839, 0.9636], ["Al", 0.8008, 0.3008, 0.938], ["O", 0.0332, 0.7451, 0.9138], ["O", 0.3162, 0.16, 0.6456], ["O", 0.3592, 0.6436, 0.7452], ["O", 0.3923, 0.9893, 0.7], ["Al", 0.4499, 0.4617, 0.7934], ["O", 0.5408, 0.4486, 0.8615]]}, "definitions": "The barrier for holes is the channel's valence edge less the insulator's, and that for electrons is the insulator's conduction edge less the channel's. By our own rule, the glass's valence edge passes over one filled level for every 20 anions, which in oxides usually puts it 0.2 to 0.7 eV under the highest, and with nitrogen can put it further. Its conduction edge passes over up to as many empty levels that are spread over fewer than ten atoms.", "run_times": ["r²SCAN and HSE06 on the channel's crystal in our DFT code (4 atoms): 11 s on 16 vCPUs (Intel Xeon).", "melt, quench and vibrations of the glass with PET-MAD, 6 runs (115 atoms): 1,378 to 2,561 s each on 4 vCPUs (AMD EPYC).", "r²SCAN relaxation of the glass in our DFT code, 6 runs (115 atoms): 91 to 213 s each on 16 vCPUs (AMD EPYC, Intel Xeon).", "levels of the glass in our DFT code, once with HSE06 and twice with dielectric-dependent PBE0, 6 runs (115 atoms): 148 to 347 s each on 16 vCPUs (AMD EPYC, Intel Xeon).", "melt and quench of the insulator on the channel with PET-MAD, 10 runs (302 atoms): 1,147 to 1,619 s each on 16 vCPUs (AMD EPYC, Intel Xeon).", "r²SCAN relaxation of the stack in our DFT code, 10 runs (392 atoms): 365 to 788 s each on 16 vCPUs (AMD EPYC, Intel Xeon)."]}